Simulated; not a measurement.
{"formula": "MoO2(NO3)2", "space_group": "P2_1/c", "property": "surface energy and band edges", "of": {"face": "(1 0 -1)", "termination": "half a plane of O, with N at 0.70 Å, 2 O at 0.98 Å, O at 1.28 Å, Mo at 2.24 Å, O at 2.54 Å, half a plane of O at 2.67 Å and 2 O at 3.02 Å beneath it as cut"}, "method": {"name": "r²SCAN+rVV10 on a slab, with HSE06 for the band edges that are marked so", "program": "dft", "known_error": "In our tests on ten faces, ionisation energies were on average 0.4 eV off in HSE06 and 0.8 in r²SCAN, and up to 1.1 and 1.7 too low (MgO), and seven faces' affinities 0.3 and 0.4 eV off on average, and up to 0.9 and 1.2; the surface energy is untested."}, "notes": ["Layers, chains or molecules can stay where the learned potential left them, with forces under the limit, so the outer atoms' moves are unsure.", "The cut isn't flat, but goes round some atoms.", "The cut breaks no bond between nearest neighbours.", "The slab is bare and stoichiometric. A learned potential (PET-OMat) chose its cut and starting positions, from which r²SCAN+rVV10 relaxed it, with its middle held. A reconstruction may have been missed.", "The remaining notes are on the crystal's structure and ground state.", "In a wide-gap oxide of Ti, V, Nb, Ta, Mo or W, the gap in r²SCAN+rVV10 is typically 0 to 15% below the measured edge of absorption, by our tests."], "structure": {"cell": {"a": 8.293, "b": 5.155, "c": 14.61, "beta": 111.8}, "sites": [["Mo", "4e", 0.0618, 0.141, 0.1714], ["N", "4e", 0.2234, 0.6689, 0.9571], ["N", "4e", 0.3541, 0.1283, 0.7736], ["O", "4e", 0.022, 0.6282, 0.733], ["O", "4e", 0.0757, 0.5519, 0.9286], ["O", "4e", 0.1359, 0.0098, 0.0898], ["O", "4e", 0.2092, 0.6103, 0.4113], ["O", "4e", 0.2403, 0.0321, 0.695], ["O", "4e", 0.3037, 0.149, 0.2947], ["O", "4e", 0.3536, 0.5878, 0.0159], ["O", "4e", 0.4872, 0.0265, 0.821]], "relaxed_in": "r²SCAN+rVV10", "starting_structure": "a calculated one from the Materials Project", "slab": {"atoms": 132, "thickness_A": 24.3, "surface_cell": {"a": 5.16, "b": 13.87, "gamma": 90.0}}}, "values": {"surface_energy_J_per_m2": 0.13, "ionisation_energy_eV": 8.58, "electron_affinity_eV": 5.38, "ionisation_energy_hse06_eV": 9.4, "electron_affinity_hse06_eV": 5.08, "gap_at_face_eV": 3.2, "tensile_surface_stress_averaged_over_directions_N_per_m": 0.0, "outer_atoms_move_out_from_slab_middle_A": {"O": -0.05}}, "ground_state": {"method": "r²SCAN+rVV10", "program": "dft", "energy_above_hull_meV_per_atom": 0, "magnetic_order": "none"}, "run_times": {"this_property": ["The learned potential PET-OMat, first guess at the structure, which DFT may not use (44 atoms): 26 s on 4 vCPUs (AMD EPYC).", "The learned potential PET-OMat, screening and relaxations of candidate slabs, 4 runs: from 2.9 min (at most 128 atoms, 1 face) to 16 min (at most 200 atoms, 8 faces) on 16 vCPUs (AMD EPYC), summing to 30 min.", "r²SCAN+rVV10 relaxation in a fixed cell, 6 runs (8 k-points, cell with vacuum): from 24 s (44 atoms, 6 steps) to 2.8 min (132 atoms, 14 steps) on 16 vCPUs (AMD EPYC), summing to 7.4 min.", "r²SCAN+rVV10 single point, 12 runs: from 9 s (44 atoms, 24 k-points) to 67 s (132 atoms, 8 k-points, cell with vacuum) on 16 vCPUs (AMD EPYC), summing to 4.7 min.", "r²SCAN+rVV10 single point with band energies, 4 runs: from 8 s (44 atoms, 12 k-points, bands at 1 k-point) to 2.1 min (132 atoms, 8 k-points, bands at 22 k-points, cell with vacuum) on 16 vCPUs (AMD EPYC), summing to 5.1 min.", "HSE06 single point with band energies (44 atoms, 12 k-points, bands at 3 k-points): 38 s on 16 vCPUs (AMD EPYC).", "HSE06 single point, 3 runs (cell with vacuum): from 32 s (44 atoms, 6 k-points) to 90 s (88 atoms, 3 k-points) on 16 vCPUs (AMD EPYC), summing to 3.2 min.", "Together these used 14 vCPU-hours.", "These runs were for 3 cuts of its faces together."]}}